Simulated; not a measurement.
{"formula": "C10H10ClCrNO3", "space_group": "P-1", "property": "electric field gradients and quadrupole couplings", "method": {"name": "r²SCAN+rVV10", "program": "dft", "known_error": "In our tests on 74 crystals, 83 quadrupole couplings of various elements lay typically 10% from the measured ones, and within 25% four times in five, though small ones can be far off."}, "notes": ["The gradients are for atoms at rest. Vzz is the tensor's principal value of largest size. A coupling is the size of eQVzz/h, for the isotope's tabulated quadrupole moment Q (Stone, IAEA, INDC(NDS)-0833, 2021). A site's number counts its element's sites in the structure's order.", "Our tests had no ²H, and no ¹⁴N in a molecule. Where water or a CH₃, NH₃ or NH₄ group turns, a measured coupling is an average, and can be far smaller.", "The remaining notes are on the crystal's structure and ground state.", "In a crystal of molecules, the gap in r²SCAN+rVV10 was typically 35 to 45% narrower than by G₀W₀ in our tests."], "caution": "Some of these results are doubtful; see the notes after them.", "values": {"sites": {"N": {"Vzz_1e21_V_per_m2": 2.28, "asymmetry": 0.37, "isotope": "14N", "quadrupole_coupling_size_MHz": 1.13, "highest_NQR_line_MHz": 0.947}, "H1": {"Vzz_1e21_V_per_m2": 2.83, "asymmetry": 0.04, "isotope": "2H", "quadrupole_coupling_size_MHz": 0.195, "highest_NQR_line_MHz": 0.149}, "H2": {"Vzz_1e21_V_per_m2": 2.79, "asymmetry": 0.04, "isotope": "2H", "quadrupole_coupling_size_MHz": 0.193, "highest_NQR_line_MHz": 0.146}, "H3": {"Vzz_1e21_V_per_m2": 2.78, "asymmetry": 0.04, "isotope": "2H", "quadrupole_coupling_size_MHz": 0.192, "highest_NQR_line_MHz": 0.146}, "H4": {"Vzz_1e21_V_per_m2": 2.61, "asymmetry": 0.07, "isotope": "2H", "quadrupole_coupling_size_MHz": 0.181, "highest_NQR_line_MHz": 0.138}, "H5": {"Vzz_1e21_V_per_m2": 2.76, "asymmetry": 0.04, "isotope": "2H", "quadrupole_coupling_size_MHz": 0.191, "highest_NQR_line_MHz": 0.145}, "H6": {"Vzz_1e21_V_per_m2": 2.72, "asymmetry": 0.07, "isotope": "2H", "quadrupole_coupling_size_MHz": 0.188, "highest_NQR_line_MHz": 0.144}, "H7": {"Vzz_1e21_V_per_m2": 2.82, "asymmetry": 0.07, "isotope": "2H", "quadrupole_coupling_size_MHz": 0.195, "highest_NQR_line_MHz": 0.15}, "H8": {"Vzz_1e21_V_per_m2": 2.42, "asymmetry": 0.17, "isotope": "2H", "quadrupole_coupling_size_MHz": 0.167, "highest_NQR_line_MHz": 0.132}, "H9": {"Vzz_1e21_V_per_m2": 2.71, "asymmetry": 0.02, "isotope": "2H", "quadrupole_coupling_size_MHz": 0.187, "highest_NQR_line_MHz": 0.141}, "H10": {"Vzz_1e21_V_per_m2": 2.83, "asymmetry": 0.04, "isotope": "2H", "quadrupole_coupling_size_MHz": 0.195, "highest_NQR_line_MHz": 0.148}, "Cr": {"Vzz_1e21_V_per_m2": 7.01, "asymmetry": 0.11, "isotope": "53Cr", "quadrupole_coupling_size_MHz": 25.4, "highest_NQR_line_MHz": 12.7}, "C1": {"Vzz_1e21_V_per_m2": 2.86, "asymmetry": 0.31}, "C2": {"Vzz_1e21_V_per_m2": 3.64, "asymmetry": 0.12}, "C3": {"Vzz_1e21_V_per_m2": 2.76, "asymmetry": 0.29}, "C4": {"Vzz_1e21_V_per_m2": -2.95, "asymmetry": 0.33}, "C5": {"Vzz_1e21_V_per_m2": 4.4, "asymmetry": 0.13}, "C6": {"Vzz_1e21_V_per_m2": 3.57, "asymmetry": 0.15}, "C7": {"Vzz_1e21_V_per_m2": -3.54, "asymmetry": 0.94}, "C8": {"Vzz_1e21_V_per_m2": 2.72, "asymmetry": 0.44}, "C9": {"Vzz_1e21_V_per_m2": 2.51, "asymmetry": 0.35}, "C10": {"Vzz_1e21_V_per_m2": 0.94, "asymmetry": 0.2}, "O1": {"Vzz_1e21_V_per_m2": -5.56, "asymmetry": 0.87, "isotope": "17O", "quadrupole_coupling_size_MHz": 3.44, "highest_NQR_line_MHz": 0.929}, "O2": {"Vzz_1e21_V_per_m2": -5.48, "asymmetry": 0.89, "isotope": "17O", "quadrupole_coupling_size_MHz": 3.39, "highest_NQR_line_MHz": 0.914}, "O3": {"Vzz_1e21_V_per_m2": -5.12, "asymmetry": 0.78, "isotope": "17O", "quadrupole_coupling_size_MHz": 3.17, "highest_NQR_line_MHz": 0.868}, "Cl": {"Vzz_1e21_V_per_m2": 15.2, "asymmetry": 0.05, "Vzz_axis": "towards a neighbouring Cr", "isotope": "35Cl", "quadrupole_coupling_size_MHz": 30.1, "highest_NQR_line_MHz": 15.0}}}, "structure": {"cell": {"a": 6.54, "b": 7.843, "c": 11.403, "alpha": 106.2, "beta": 100.4, "gamma": 93.04}, "sites": [["N", "2i", 0.2055, 0.1421, 0.1578], ["H", "2i", 0.0553, 0.7035, 0.0625], ["H", "2i", 0.0867, 0.1679, 0.541], ["H", "2i", 0.1522, 0.634, 0.369], ["H", "2i", 0.2546, 0.1317, 0.9836], ["H", "2i", 0.271, 0.609, 0.9004], ["H", "2i", 0.2921, 0.076, 0.3774], ["H", "2i", 0.3295, 0.594, 0.6876], ["H", "2i", 0.3335, 0.0702, 0.1683], ["H", "2i", 0.3738, 0.7675, 0.4692], ["H", "2i", 0.3344, 0.5391, 0.4611], ["Cr", "2i", 0.393, 0.1805, 0.7689], ["C", "2i", 0.018, 0.7314, 0.9739], ["C", "2i", 0.0408, 0.1989, 0.4537], ["C", "2i", 0.0822, 0.7177, 0.7691], ["C", "2i", 0.0956, 0.1892, 0.2508], ["C", "2i", 0.1357, 0.6798, 0.8839], ["C", "2i", 0.1366, 0.7075, 0.5624], ["C", "2i", 0.1547, 0.1779, 0.0497], ["C", "2i", 0.1564, 0.1475, 0.3631], ["C", "2i", 0.1954, 0.6671, 0.6728], ["C", "2i", 0.2555, 0.6579, 0.4598], ["O", "2i", 0.1602, 0.2257, 0.7758], ["O", "2i", 0.4122, 0.0832, 0.6297], ["O", "2i", 0.4732, 0.0622, 0.8605], ["Cl", "2i", 0.4039, 0.5692, 0.1668]], "relaxed_in": "r²SCAN+rVV10", "starting_structure": "a measured one from the Crystallography Open Database"}, "ground_state": {"method": "r²SCAN+rVV10", "program": "dft", "energy_above_hull_meV_per_atom": 261, "magnetic_order": "none"}, "notes_on_the_results": {"notes": ["By Löwdin's projections, Cl's p orbital along the axis of Vzz holds 1.64 electrons, and the two across it 1.89 each on average. These counts move charge from anions to cations, so they compare only between sites with like neighbours, and to about 0.03 electron. In our tests such counts followed large changes of a gradient, but not always those of about 10%.", "Where the asymmetry is near 1, Vzz's sign and axis say little.", "The remaining notes are on the crystal's structure and ground state.", "Its volume ends 7% smaller than in the measured structure from which it began. The calculation leaves out thermal and zero-point expansion."]}, "run_times": {"this_property": ["r²SCAN+rVV10 single point with electric field gradients (52 atoms, 72 k-points): 35 s on 16 vCPUs (Intel Xeon).", "r²SCAN+rVV10 single point (52 atoms, 72 k-points): 32 s on 16 vCPUs (AMD EPYC).", "Together these used 18 vCPU-minutes."]}}